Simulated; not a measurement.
{"material": "amorphous As₄₆Te₅₄", "family": "selector and phase-change alloys", "design": {"base": "Te", "second": "As", "second_percent": 46, "third": null, "third_percent": 0, "fourth": null, "fourth_percent": 0}, "nominal_atomic_percent": {"As": 46.0, "Te": 54.0}, "method": "A learned potential (a NEP) made 4 melts of about 100 atoms at 1400 K. The DFT code then cooled them on r²SCAN+rVV10's own forces, from 1200 to 300 K at 14 K/ps under 0.3 GPa, at Γ, with large-core PAW datasets, a cutoff of 300 eV, a smearing of 0.15 eV, steps of 12 fs and a loose convergence of the electrons. It then relaxed the atoms and the volume at 0 K, with its usual datasets. The load was chosen to bring six trial glasses near their measured densities when a learned potential cooled them. So fast a quench leaves more disorder than a real glass has, and the composition may really crystallise or unmix. The DFT code calculated the cells in r²SCAN+rVV10 at Γ, without spin. A cell counts as relaxed if no force is over 0.15 eV/Å. A learned potential proposes how the ions follow a strain or a field, and directions in which it slides are pinned. That can leave one cell's modulus a fifth too high. The moduli are Voigt's averages, an upper bound. Neighbours are counted within 0.4 Å of the sum of their covalent radii but not across four-membered rings, and their means are over the atoms. The mean bond length averages each kind of bond's median. The formation energy is from the elements' crystals, in the same build and at the same cutoff but on their own k-meshes, with no correction. The electrons' responses are plain r²SCAN's. ε∞ and the Born charges are by perturbation theory, on a shifted 2×2×2 mesh. The spectrum is the DFT code's, of independent electrons on a 2×2×2 mesh, with the empty bands raised by HSE06's shift. Tauc's line is fitted where α is 100,000 to 400,000 per cm. The index is at 1550 nm, from that spectrum alone. The index leaves out the defects' absorption, below the Tauc gap or under 0.25 eV in r²SCAN. From that cut up to the foot of the range of Tauc's fit, or to 0.2 eV above the cut if that is higher, ε₂ is capped by a curve of Tauc's form, (1 − cut/E)², which is scaled to meet the spectrum there, so that ε₂ falls to zero with no step. That shape is a choice. The index's standard error holds the cut and the cap still. A nearly gapless cell's index can be a fifth from the others'. In plain r²SCAN the mean gap of the cells is 0.62 eV at Γ, but 0.50 eV on the spectrum's mesh, so a gap at Γ can overstate a cell's band gap.", "check_against_measurements": "None of these values has been checked against measurements.", "density_g_per_cm3": {"mean": 5.232, "standard_error": 0.021, "cells": 4}, "youngs_modulus_gpa": null, "refractive_index": {"mean": 3.995, "standard_error": 0.037, "cells": 4}, "static_dielectric_constant": {"mean": 20.262, "standard_error": 0.485, "cells": 4}, "tauc_gap_ev": {"mean": 0.807, "standard_error": 0.026, "cells": 4}, "mean_coordination": {"mean": 2.5, "standard_error": 0.0, "cells": 4}, "mean_bond_length_angstrom": {"mean": 2.626, "standard_error": 0.001, "cells": 4}, "formation_energy_ev_per_atom": {"mean": 0.116, "standard_error": 0.001, "cells": 4}, "reuss_lower_bound_on_youngs_modulus_gpa": null, "neighbours": {"As": {"As": {"number": 1.435, "median_distance_angstrom": 2.488}, "Te": {"number": 1.565, "median_distance_angstrom": 2.642}}, "Te": {"As": {"number": 1.333, "median_distance_angstrom": 2.642}, "Te": {"number": 0.741, "median_distance_angstrom": 2.794}}}, "spectrum": {"note": "Near and below the gap it includes the defect states that so fast a quench leaves. There one cell's transition can dominate, and so coarse a mesh can exaggerate it.", "photon_energy_ev": [0.3, 0.8, 1.3, 1.8, 2.3, 2.8, 3.3, 3.8], "epsilon_2": [0.0, 0.313, 5.469, 10.939, 14.506, 15.356, 14.598, 13.06]}, "each_cells_hse06_gap_between_levels_at_gamma_ev": [0.85, 0.912, 0.926, 0.942], "hse06_shift_of_the_spectrum_ev": 0.34, "each_cells_refractive_index": [4.024, 3.931, 4.084, 3.94], "notes_on_the_results": {"why_null": "Values of youngs_modulus_gpa and reuss_lower_bound_on_youngs_modulus_gpa that aren't known to be sound are left out.", "remarks": ["HSE06's highest filled and lowest empty levels at Γ may be a defect's.", "HSE06's shift is how much further apart it puts the six levels on each side of the gap, on average, than r²SCAN does.", "Tauc's line is fitted to the cells' mean r²SCAN spectrum of independent electrons, raised by HSE06's shift, where α is 100,000 to 400,000 cm⁻¹.", "The cells that have a spectrum have a mean density of 5.232 g/cm³.", "The index depends on the place and the shape of its cut. With a linear ramp from 0.2 eV below the cut to 0.2 eV above it, in place of the cap, it would be 4.048."]}, "run_times": ["melt and quench on a learned NEP in LAMMPS, and an anneal on PET-MAD-S 1.6, of which only 4 hot melts are used here, 6 runs (100 atoms): 926 to 1,060 s each on 4 vCPUs (AMD EPYC).", "r²SCAN+rVV10 dynamics in the DFT code, for one of a quench's four stages, 16 runs (100 atoms): 154 to 243 s each on one H100.", "r²SCAN+rVV10 relaxation, 4 runs (100 atoms): 200 to 348 s each on 8 vCPUs (Intel Xeon).", "r²SCAN optical spectrum and HSE06 levels in the DFT code, 4 runs (100 atoms): 124 to 478 s each on 16 vCPUs (AMD EPYC, Intel Xeon).", "r²SCAN+rVV10 elastic constants in the DFT code, with the ions' moves proposed by the learned potential PET-MAD-S 1.6, 4 runs (100 atoms): 208 to 424 s each on 16 vCPUs (AMD EPYC, Intel Xeon).", "r²SCAN response to a field in the DFT code, 4 runs (100 atoms): 22 to 36 s each on one H100.", "r²SCAN+rVV10 force constants in the DFT code, along moves proposed by the learned potential PET-MAD-S 1.6, 4 runs (100 atoms): 155 to 231 s each on 16 vCPUs (AMD EPYC, Intel Xeon)."]}